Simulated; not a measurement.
{"formula": "K3Ta2AsSe11", "space_group": "Cc", "property": "relaxed structure and ground state", "method": {"name": "r²SCAN+D4", "program": "dft", "in_general": "The crystal is relaxed with density functional theory in a plane-wave PAW code, using r²SCAN+D4, with spin. That is r²SCAN, a meta-GGA functional, with the D4 correction for dispersion forces. DFT starts from a learned potential's guess (PET-MAD or PET-OMat) where that lies near the starting structure, and from the starting structure too where the guess goes far. A few collinear magnetic orders are tried wherever a moment survives, and the relaxation keeps the starting symmetry unless such an order lowers it. All this is at 0 K, for perfectly ordered crystals, without zero-point energy, spin–orbit coupling or a Hubbard U. D4 adds an attraction between pairs of atoms, whose strength goes by their elements, their numbers of neighbours and their estimated charges, and a term for triples. For many elements the pairs' strength can change abruptly with the number of neighbours, which put steps of up to 40 meV per atom in the energies of their measured crystals as we scaled the cells. Such steps turned up with Be, Na, Mg, K, Ca, Cr, Mn, Fe, Co, Ni, Rb, Sr, Tc, Ru, Pd, In, Sn, Cs, Ba, Eu, Re, Os, Tl and Pb, though seldom with some of them. Smaller ones, of up to about 7 meV per atom, also turned up with some of the other elements, most often Mo and W."}, "notes": ["The dispersion term of r²SCAN+D4 can change abruptly with an atom's number of neighbours. As we scaled measured crystals' cells, this put steps of up to 12 meV per atom in the energies of some with K. We didn't check this crystal or its elements' references for such a step. One could make its cell and energy wrong."], "values": {"volume_Å3_per_atom": 28.06, "density_g_per_cm3": 4.95, "formation_energy_eV_per_atom": -0.845, "band_gap_eV": 1.48, "least_direct_gap_eV": 1.54, "magnetic_order": "none"}, "structure": {"cell": {"a": 14.966, "b": 12.985, "c": 9.985, "beta": 100.49}, "sites": [["K", "4a", 0, 0.0671, 0], ["K", "4a", 0.1175, 0.4162, 0.7551], ["K", "4a", 0.2431, 0.0748, 0.6621], ["Ta", "4a", 0.1988, 0.2287, 0.2733], ["Ta", "4a", 0.3838, 0.2921, 0.0892], ["As", "4a", 0.4604, 0.1494, 0.8197], ["Se", "4a", 0.0368, 0.1699, 0.6757], ["Se", "4a", 0.0879, 0.3099, 0.0727], ["Se", "4a", 0.1173, 0.3498, 0.4258], ["Se", "4a", 0.128, 0.0767, 0.3299], ["Se", "4a", 0.204, 0.2017, 0.0145], ["Se", "4a", 0.2994, 0.4638, 0.0265], ["Se", "4a", 0.3075, 0.4056, 0.2513], ["Se", "4a", 0.3309, 0.249, 0.4836], ["Se", "4a", 0.3679, 0.1571, 0.2959], ["Se", "4a", 0.3924, 0.3145, 0.8307], ["Se", "4a", 0.3966, 0.0935, 0.0153]], "relaxed_in": "r²SCAN+D4", "starting_structure": "a measured one from the Crystallography Open Database", "before_relaxation": {"space_group": "Cc", "cell": {"a": 14.924, "b": 12.938, "c": 9.943, "beta": 100.32}, "sites": [["K", "4a", 0, 0.0675, 0], ["K", "4a", 0.1196, 0.4193, 0.7515], ["K", "4a", 0.2468, 0.0768, 0.6657], ["Ta", "4a", 0.2014, 0.2274, 0.272], ["Ta", "4a", 0.3861, 0.2904, 0.0871], ["As", "4a", 0.4651, 0.1494, 0.818], ["Se", "4a", 0.0383, 0.1704, 0.6733], ["Se", "4a", 0.0902, 0.3098, 0.0718], ["Se", "4a", 0.1208, 0.3481, 0.4265], ["Se", "4a", 0.1297, 0.0765, 0.3289], ["Se", "4a", 0.2062, 0.2015, 0.0126], ["Se", "4a", 0.3006, 0.4625, 0.0241], ["Se", "4a", 0.3089, 0.4046, 0.2488], ["Se", "4a", 0.3337, 0.2471, 0.4821], ["Se", "4a", 0.3703, 0.1554, 0.2944], ["Se", "4a", 0.3952, 0.3136, 0.828], ["Se", "4a", 0.4006, 0.0925, 0.0125]]}}, "measured": ["Measured at an unlisted temperature: a = 14.924 Å, b = 12.938 Å, c = 9.943 Å and β = 100.32° (Do and Kanatzidis, Journal of Alloys and Compounds 381, 41, 2004; COD 1536479). The relaxed volume is 1.0% larger. In the measured cell, the relaxed fractional coordinates put every atom within 0.06 Å of its measured place."], "notes_on_the_results": {"notes": ["Relaxed K₃Ta₂AsSe₁₁: space group Cc, 34 atoms in the primitive cell, 28.06 Å³ per atom, 4.95 g/cm³", "Neighbours: K1 has 10 Se at 3.34 to 3.90 Å [1 more Se at 4.22 Å]. K2 has 10 Se at 3.40 to 3.98 Å and 1 As at 3.96 Å [2 more Se at 4.16 to 4.26 Å]. K3 has 10 Se at 3.27 to 4.02 Å and 1 As at 3.48 Å [2 more Se at 4.50 to 4.53 Å]. Ta1 has 7 Se at 2.36 to 2.85 Å [distorted TaSe₇ pentagonal bipyramid]. Ta2 has 7 Se at 2.35 to 2.91 Å [distorted TaSe₇ pentagonal bipyramid]. As has 3 Se (1 at 2.38, 1 at 2.39 and 1 at 2.44 Å) and 2 K at 3.48 and 3.96 Å. Se1 and Se4 have 1 Ta at 2.35 to 2.36 Å and 4 K at 3.27 to 3.64 Å. Se2 has 1 Se at 2.39 Å, 1 Ta at 2.58 Å (Se–Se–Ta 64°) and 3 K (1 at 3.44, 1 at 3.56 and 1 at 3.98 Å). Se3 has 1 As at 2.39 Å, 1 Ta at 2.64 Å (As–Se–Ta 105°) and 2 K at 3.40 and 3.48 Å. Se5 has 1 Se at 2.39 Å, 2 Ta at 2.62 and 2.91 Å and 4 K at 3.50 to 4.02 Å. Se6 and Se8 have 1 Se at 2.35 to 2.37 Å, 1 Ta at 2.58 to 2.62 Å (Se–Se–Ta 63 to 64°) and 2 K at 3.30 to 3.53 Å. Se7 and Se9 have 1 Se at 2.35 to 2.37 Å, 2 Ta at 2.60 to 2.85 Å and 2 K at 3.46 to 3.95 Å. Se10 has 1 As at 2.38 Å, 1 Ta at 2.62 Å (As–Se–Ta 92°) and 2 K at 3.90 and 4.02 Å. Se11 has 1 As at 2.44 Å, 1 Ta at 2.70 Å (As–Se–Ta 90°) and 3 K (1 at 3.66, 1 at 3.71 and 1 at 3.85 Å). The shortest Ta–Ta distance is 3.69 Å.", "Formation energy: −0.845 eV per atom, from bcc K (space group Im-3m), bcc Ta (space group Im-3m), grey As (space group R-3m) and trigonal Se (space group P3_121).", "Magnetism: no moments survive from a start with parallel spins.", "Band gap (r²SCAN+D4): 1.48 eV, indirect, from a point near k = (0, 0.67, 0) to a point near k = (0.85, 0, −0.58). The least direct gap is 1.54 eV, at a point near k = (0.69, 0.06, 0.4). Here k is in the reciprocal axes of the conventional cell."]}, "run_times": {"this_calculation": ["The learned potential PET-MAD, first guess at the structure, which DFT may not use (34 atoms): 11 s on 4 vCPUs (Intel Xeon).", "r²SCAN+D4 single point, 2 runs (34 atoms): 31 s (12 k-points, spin-polarised) and 41 s (45 k-points) on 16 vCPUs (Intel Xeon).", "r²SCAN+D4 relaxation (34 atoms, 12 k-points, 8 steps): 40 s on 16 vCPUs (Intel Xeon).", "r²SCAN+D4 single point with band energies, 3 runs (34 atoms, 12 k-points): from 57 s (bands at 60 k-points) to 1.8 min (bands at 45 k-points) on 16 vCPUs, summing to 4.2 min.", "Together these used 97 vCPU-minutes."]}}